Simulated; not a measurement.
{"formula": "Ba3CoRu2O9", "space_group": "P-3m1", "property": "band gap and magnetic moments under pressure", "method": {"name": "r²SCAN+U (U = 2.3 eV on Co), from cells of slightly less and more volume with the shape and atoms relaxed, at 0 K", "program": "dft", "known_error": "In our tests of r²SCAN on nine mostly stiff crystals without moments, the gap's dE/d ln V was on average 1.0 eV from the measured one and its dE/dP 7 meV per GPa, though a soft crystal's error per GPa can be many times that, and those tests say nothing of a magnet's slopes."}, "notes": ["The remaining notes are on the crystal's structure and ground state.", "r²SCAN+U can choose the wrong magnetic order, or give one to a crystal that really has none."], "caution": "Some of these results are doubtful; see the notes after them.", "structure": {"cell": {"a": 5.693, "c": 6.98}, "sites": [["Ba", "1a", 0, 0, 0], ["Ba", "2d", "1/3", "2/3", 0.3363], ["Co", "1b", 0, 0, 0.5], ["Ru", "2d", "1/3", "2/3", 0.8309], ["O", "3e", 0.5, 0, 0], ["O", "6i", 0.1731, 0.8269, 0.6756]], "relaxed_in": "r²SCAN+U (U = 2.3 eV on Co)", "starting_structure": "a calculated one from the Alexandria database"}, "values": {"gap_slope_with_pressure_meV_per_GPa": -4.0, "gap_slope_with_log_volume_eV": 0.6, "least_direct_gap_slope_with_log_volume_eV": 0.6, "log_moment_slope_with_log_volume": 0.24, "hydrostatic_bulk_modulus_GPa": 149}, "ground_state": {"method": "r²SCAN+U", "program": "dft", "energy_above_hull_meV_per_atom": 10, "band_gap_eV": 1.15, "magnetic_order": "antiferromagnetic"}, "notes_on_the_results": {"notes": ["With 2% less and more volume (steps of 0.02 in ln V), and the shape and atoms relaxed, in the same magnetic order, the pressure changes by +3.13 and −2.84 GPa, which is a bulk modulus of 149 GPa. Each 1% of volume changes a by 0.33% and c by 0.33%.", "The r²SCAN+U gap changes by −13 meV when squeezed and by +11 meV when stretched, so dE/d ln V is 0.60 eV and dE/dP is −4.0 meV per GPa.", "The gap stays direct, so the least direct gap has nearly the same slope.", "The integral of the spin density's size, which is 0.55 μB per atom, changes by −0.50% when squeezed and by +0.48% when stretched, so d ln m/d ln V is 0.24.", "A slope of under 1 eV in the volume is within the method's error, so even its sign is unsure.", "The remaining notes are on the crystal's structure and ground state.", "The crystal lies 10 meV per atom above another structure of this formula, one from the Materials Project in space group P6_3/mmc.", "The crystal has moments on Ru, which has no U, and in our tests on such compounds the gap in r²SCAN+U was typically a third of HSE06's.", "The ground state leaves out spin–orbit coupling, which is strong on Ru, and can change or remove the moments, and with them the order and any gap."]}, "run_times": {"this_property": ["r²SCAN+U relaxation in a fixed cell, 7 runs (30 atoms, 120 k-points, spin-polarised): from 30 s (1 step) to 4.6 min (5 steps) on 16 vCPUs, summing to 14 min.", "r²SCAN+U single point with band energies, 3 runs (30 atoms, 120 k-points, bands at 32 k-points, spin-polarised): 30 to 60 s each on 16 vCPUs, summing to 2.1 min.", "Together these used 4.4 vCPU-hours."]}}